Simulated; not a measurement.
{"formula": "Co2Rh7", "space_group": "P-31m", "property": "Bader charges", "method": {"name": "r²SCAN, with Bader's analysis of the density", "program": "our DFT code", "known_error": "In our tests on over 100 crystals, our DFT code's and VASP's mean charges of an element differed by 0.01 e in the median, and by about 0.3 e at most, in perchlorates, where our DFT code's match a calculation with all the electrons."}, "notes": ["Sites are numbered by element in the order of the structure's list, and are given only where an element's atoms differ by 0.05 e or more.", "A Bader charge is not an oxidation state: in a salt it's usually smaller, and in an alloy it also counts how the atoms share the space.", "Our own script averages the atoms' charges, and gives any maximum of the density on a bond between two like atoms of a non-metal or metalloid to those atoms.", "Electrons between the atoms, as in an electride, count as an atom's unless the density has a maximum there.", "The remaining notes are on the crystal's structure and ground state.", "r²SCAN puts the magnetic metals Cr, Fe and Co too low in energy beside many of their compounds, so one that has been made can seem unstable, most of all where that element is among its competing phases.", "r²SCAN can give a metal moments that are too large, or that the real one lacks, and can choose the wrong order."], "caution": "The crystal's structure or ground state is in some doubt; see the notes after the results.", "values": {"mean_charges_e": {"Co": 0.42, "Rh": -0.12}, "charges_of_unlike_sites_e": {"Rh1": -0.19, "Rh2": -0.11}, "mean_basin_volumes_Å3": {"Co": 10.4, "Rh": 14.1}}, "structure": {"cell": {"a": 4.608, "c": 6.499}, "sites": [["Co", "2c", "1/3", "2/3", 0], ["Rh", "1a", 0, 0, 0], ["Rh", "6k", 0.3346, 0, 0.3261]], "relaxed_in": "r²SCAN", "starting_structure": "a calculated one from the Alexandria database"}, "ground_state": {"method": "r²SCAN", "program": "our DFT code", "energy_above_hull_meV_per_atom": 43, "magnetic_order": "antiferromagnetic"}, "notes_on_the_results": {"notes": ["The remaining notes are on the crystal's structure and ground state.", "The ground state leaves out spin–orbit coupling, which is strong on Rh, and can change or remove the moments, and with them the order and any gap."]}, "run_times": {"this_property": ["Our DFT code, r²SCAN single point with Bader charges (18 atoms, 484 k-points, spin-polarised): 40 s on 16 vCPUs (AMD EPYC)."]}}